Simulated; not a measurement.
{"formula": "Li4OsTcO6", "space_group": "C2", "property": "effective masses", "method": {"name": "r²SCAN without spin–orbit coupling or phonons, as the bare bands' conductivity masses, averaged over each edge's carriers at 300 K", "program": "The DFT code and BoltzTraP2 26.3.1"}, "notes": ["A carrier's mass is the harmonic mean over directions.", "The distance to the next band is the least at one k-point, among the states within 0.1 eV of the edge.", "The masses are averaged over magnetic domains.", "Spin–orbit coupling on its heavy atoms can change the masses markedly.", "The moments are held in their order, which a real crystal may have lost at 300 K. Another order, even of nearly the same energy, can halve or double a heavy mass.", "Values are capped at 50 mₑ. A heavier mass is only rough, and the interpolation's noise can make it far too light.", "The remaining notes are on the crystal's structure and ground state.", "The magnetic orders were compared without spin–orbit coupling, which is strong on Os, and can change which is lowest.", "r²SCAN can choose the wrong magnetic order, or give one to a crystal that really has none."], "caution": "Some of these results are doubtful; see the notes after them.", "structure": {"cell": {"a": 5.188, "b": 8.374, "c": 5.227, "beta": 109.96}, "sites": [["Li", "2a", 0, 0.0024, 0], ["Li", "2a", 0, 0.3342, 0], ["Li", "2a", 0, 0.6633, 0], ["Li", "2b", 0, 0.5, 0.5], ["Os", "2b", 0, 0.1494, 0.5], ["Tc", "2b", 0, 0.8493, 0.5], ["O", "4c", 0.2455, 0.4997, 0.2349], ["O", "4c", 0.2479, 0.3249, 0.7224], ["O", "4c", 0.2467, 0.6716, 0.7242]], "relaxed_in": "r²SCAN", "starting_structure": "a calculated one from the Open Quantum Materials Database"}, "values": {"electron_mass_mₑ": 17, "electron_masses_by_direction_mₑ": {"at 2° from a": 8.8, "along b": 19, "at 2° from the normal to the ab plane": "over 50"}, "electron_density_of_states_mass_mₑ": 21, "effective_density_of_conduction_states_at_300_K_per_cm3": 2.4e+21, "distance_to_the_next_conduction_band_of_its_spin_eV": 0.34, "hole_mass_mₑ": 27, "hole_masses_by_direction_mₑ": {"along b": 19, "at 14° from the normal to the ab plane": 27, "at 14° from a": "over 50"}, "hole_density_of_states_mass_mₑ": 21, "effective_density_of_valence_states_at_300_K_per_cm3": 2.5e+21, "distance_to_the_next_valence_band_of_its_spin_eV": 0.25}, "ground_state": {"method": "r²SCAN", "program": "dft", "energy_above_hull_meV_per_atom": 38, "magnetic_order": "antiferromagnetic"}, "notes_on_the_results": {"notes": ["Electrons: 8.80 mₑ at 2° from a, 18.7 along b and 140 at 2° from the normal to the ab plane, with a harmonic mean of 17.2. Their density-of-states mass, with all bands and valleys, is 20.8 mₑ. At the edge's own wavevector, the next band of its spin lies 0.50 eV higher. Among the states within 0.1 eV of the edge, that vertical distance falls to about 0.34 eV.", "Holes: 18.7 mₑ along b, 26.7 at 14° from the normal to the ab plane and 53 at 14° from a, with a harmonic mean of 27.3. Their density-of-states mass, with all bands and valleys, is 21.4 mₑ. At the edge's own wavevector, the next band of its spin lies 0.41 eV lower. Among the states within 0.1 eV of the edge, that vertical distance falls to about 0.25 eV.", "The gap of these bands, 0.64 eV, is well under HSE06's, 1.90, so their edges may be other states than the real ones, or have other shapes.", "The magnetic cell is twice as large as the crystal's primitive cell. That folds the bands, so the next band can be the same one, brought from another wavevector.", "The remaining notes are on the crystal's structure and ground state.", "In its magnetic order, a distortion strains the crystal by up to 0.3% and shifts atoms by up to 0.04 Å, which is averaged out in the structure that is given.", "Without a U, the gap in r²SCAN of a compound with moments on an open d shell can be several times too narrow."], "on_the_method": {"known_error": "We have no test on magnets or on bands as narrow as its electrons' and holes', whose masses depend strongly on the functional, and whose real carriers often hop as small polarons."}}, "run_times": {"this_property": ["r²SCAN single point with band energies, 5 runs (24 atoms, 216 k-points, spin-polarised): from 32 s (bands at 2 k-points) to 2.5 min (bands at 320 k-points) on 16 vCPUs (Intel Xeon), summing to 7.8 min.", "BoltzTraP2, band interpolation and Boltzmann transport (24 atoms, 8 bands, 412 irreducible k-points): 5 s on 4 vCPUs (Intel Xeon).", "Together these used 2.1 vCPU-hours."]}}